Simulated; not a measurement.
{"formula": "CaAl2Si2O8", "space_group": "P-1", "property": "self-trapping of a carrier as a small polaron", "of": {"carrier": "electron"}, "method": {"name": "r²SCAN supercell at one k-point, searched from several distortions in PBEsol, with the carrier's self-interaction avoided by taking its energy from an orbital of the distorted, neutral cell and its forces from a run with a twentieth of it", "program": "VASP 6.6.1, with our DFT code for the permittivities", "known_error": "In 34 cases in oxides and halides, of which only three were free holes, it agreed with measurement on whether a carrier traps itself."}, "notes": ["A starting distortion around a single atom was calculated for Ca, and for no other element.", "Only a few of the crystal's bonds and sites were distorted, so a trap elsewhere isn't ruled out.", "The remaining notes are on the crystal's structure and ground state.", "The gap in r²SCAN is typically 20 to 30% too narrow, by our tests."], "caution": "Some of these results are doubtful; see the notes after them.", "structure": {"cell": {"a": 8.149, "b": 8.765, "c": 9.474, "alpha": 89.68, "beta": 82.3, "gamma": 84.89}, "sites": [["Ca", "2i", 0.1892, 0.0816, 0.0767], ["Ca", "2i", 0.2677, 0.4224, 0.5], ["Al", "2i", 0.0238, 0.7778, 0.555], ["Al", "2i", 0.1114, 0.7278, 0.0475], ["Al", "2i", 0.3802, 0.4324, 0.8101], ["Al", "2i", 0.4997, 0.0598, 0.3112], ["Si", "2i", 0.0016, 0.4458, 0.2061], ["Si", "2i", 0.1064, 0.07, 0.706], ["Si", "2i", 0.4044, 0.7607, 0.4459], ["Si", "2i", 0.4762, 0.7462, 0.9544], ["O", "2i", 0.0066, 0.0651, 0.331], ["O", "2i", 0.0088, 0.7002, 0.8982], ["O", "2i", 0.026, 0.12, 0.8703], ["O", "2i", 0.0664, 0.3778, 0.3531], ["O", "2i", 0.089, 0.2071, 0.5901], ["O", "2i", 0.1337, 0.5592, 0.1377], ["O", "2i", 0.1828, 0.4658, 0.7539], ["O", "2i", 0.2282, 0.6983, 0.5108], ["O", "2i", 0.2924, 0.8255, 0.0217], ["O", "2i", 0.295, 0.0102, 0.7122], ["O", "2i", 0.3725, 0.9148, 0.3596], ["O", "2i", 0.3955, 0.2802, 0.9289], ["O", "2i", 0.4329, 0.1314, 0.1536], ["O", "2i", 0.4455, 0.5958, 0.8723], ["O", "2i", 0.4748, 0.2154, 0.4325], ["O", "2i", 0.4974, 0.3887, 0.6414]], "relaxed_in": "r²SCAN", "starting_structure": "a calculated one from the Materials Project"}, "values": {"trapping_energy_eV": 0.0}, "ground_state": {"method": "r²SCAN", "program": "our DFT code", "energy_above_hull_meV_per_atom": 4, "magnetic_order": "none"}, "notes_on_the_results": {"notes": ["The supercell has 104 atoms, and its images lie 11.4 Å apart. In that cell, at one mean-value k-point, away from Γ, VASP relaxed three starting distortions with PBEsol, in which none bound the electron, and then the likeliest of them with r²SCAN. In r²SCAN, at that k-point, the undistorted cell's lowest empty orbital is 66% on O, 13% on Ca, 11% on Al and 10% on Si, counting only what lies within spheres about the atoms, which would miss much of it if it is s-like.", "No self-trapped electron was found. From the likeliest starting structure it spread too far to count as localised in both functionals, even when the forces that it exerts on the atoms were artificially increased. So the trapping energy is given as 0. A large polaron, wider than the cell, isn't ruled out.", "Another form of this crystal is 4 meV per atom lower, so this one may be unstable to a distortion that this supercell can't hold."]}, "run_times": {"this_property": ["Our DFT code, r²SCAN single point (52 atoms, 16 k-points): 9 s on 16 vCPUs (AMD EPYC).", "Our DFT code, r²SCAN DFPT Γ-point phonons, permittivity and Born charges with their ground state (52 atoms, 16 k-points, further k-points of its own for the field's response): 9 s on one H100 GPU.", "pydefect, finite-size charge corrections: 3 s on 4 vCPUs (AMD EPYC)."]}}